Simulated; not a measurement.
{"formula": "BaZn2As2", "space_group": "Pnma", "property": "Seebeck coefficient against doping and temperature", "of": {"carriers": "holes"}, "method": {"name": "Boltzmann equation at a constant relaxation time, on r²SCAN's bands with spin–orbit coupling", "program": "The DFT code and BoltzTraP2 26.3.1", "known_error": "In our tests on 18 doped crystals with gaps under 1 eV in r²SCAN, it missed 76 measured coefficients by 24 μV/K in the median, and nine in ten by under 100. Our checks add no k-points between the lines that a note describes, so a value can occasionally be off by several times what they show, above all where many bands cross near an edge, as in a supercell."}, "notes": ["The undoped values hang on the gap, and the coefficient above all on the assumption that electrons and holes have the same relaxation time. At 300 K they hold only for a perfect crystal, since a real one's defects can outnumber so few carriers.", "Each mass is that of one parabolic band with as many holes and the same conductivity or Seebeck coefficient. Those are of the holes alone, and count the undoped crystal's own among them.", "The values without an axis are for grains of all orientations side by side.", "While one sign of carrier conducts, the coefficient depends on how the relaxation time changes with energy, and not on its length. The second set of values has scattering in proportion to the density of states, which in doped crystals missed measurements by more, nearly always falling short, and sometimes had the wrong sign.", "The highest power factor is sought among the dopings of 10¹⁷ to 10²¹ per cm³ that give the coefficient the carriers' own sign, and leave the Fermi level within 0.5 eV of the gap.", "Doping only moves the Fermi level in the static crystal's bands, which is crude at 10²¹ per cm³. Phonon drag and polarons are left out, and whether the crystal can be so doped or so heated isn't calculated."], "caution": "Some of these results are doubtful; see the notes after them.", "values": {"net_doping_per_cm3": [1e+18, 1e+19, 1e+20, 1e+21], "seebeck_coefficient_microvolt_per_K": {"300 K": [370, 192, 88, 28], "600 K": [408, 317, 164, 58], "900 K": [null, 308, 220, 86]}, "seebeck_coefficient_with_scattering_by_density_of_states_microvolt_per_K": {"300 K": [285, 109, 30, 6], "600 K": [314, 213, 78, 17], "900 K": [-100, 193, 124, 31]}, "seebeck_coefficient_by_axis_microvolt_per_K": {"a": {"300 K": [358, 178, 71, 26], "600 K": [452, 293, 143, 49], "900 K": [222, 341, 199, 70]}, "b": {"300 K": [null, null, null, null], "600 K": [null, null, null, null], "900 K": [null, null, null, null]}, "c": {"300 K": [null, null, 101, null], "600 K": [null, null, null, null], "900 K": [null, null, null, null]}}, "conductivity_over_relaxation_time_1e18_per_ohm_m_s": {"300 K": [0.069, 0.61, 4.1, null], "600 K": [0.056, 0.47, 4.0, null], "900 K": [0.27, null, null, null]}, "conductivity_over_relaxation_time_by_axis_1e18_per_ohm_m_s": {"a": {"300 K": [0.13, 1.1, 6.1, 39], "600 K": [0.086, 0.76, 5.6, 37], "900 K": [0.24, 0.64, 5.1, 35]}, "b": {"300 K": [null, null, null, null], "600 K": [null, null, null, null], "900 K": [0.42, null, null, null]}, "c": {"300 K": [null, null, 3.2, null], "600 K": [null, null, null, null], "900 K": [null, null, null, null]}}, "undoped_seebeck_coefficient_microvolt_per_K": {"300 K": null, "600 K": null, "900 K": null}, "undoped_seebeck_coefficient_with_scattering_by_density_of_states_microvolt_per_K": {"300 K": null, "600 K": -142, "900 K": -157}, "undoped_seebeck_coefficient_by_axis_microvolt_per_K": {"a": {"300 K": 546, "600 K": 234, "900 K": 157}, "b": {"300 K": null, "600 K": -401, "900 K": -303}, "c": {"300 K": null, "600 K": null, "900 K": null}}, "undoped_conductivity_over_relaxation_time_1e18_per_ohm_m_s": {"300 K": 0.0001, "600 K": 0.031, "900 K": 0.28}, "undoped_conductivity_over_relaxation_time_by_axis_1e18_per_ohm_m_s": {"a": {"300 K": 0.00012, "600 K": 0.028, "900 K": 0.22}, "b": {"300 K": 0.00015, "600 K": 0.05, "900 K": 0.48}, "c": {"300 K": null, "600 K": null, "900 K": null}}, "undoped_carriers_of_each_sign_per_cm3": {"300 K": 680000000000000.0, "600 K": 2.4e+17, "900 K": 2.4e+18}, "fermi_level_below_the_valence_band_top_eV": {"300 K": [-0.04, 0.02, 0.14, 0.42], "600 K": [-0.16, -0.04, 0.11, 0.41], "900 K": [-0.23, -0.13, 0.07, 0.4]}, "conductivity_mass_in_electron_masses": {"300 K": [0.41, 0.46, 0.68, null], "600 K": [0.58, 0.6, 0.7, null], "900 K": [0.68, null, null, null]}, "seebeck_mass_in_electron_masses": {"300 K": [0.38, 0.42, 0.67, null], "600 K": [0.57, 0.59, 0.75, 0.98], "900 K": [null, 0.73, 0.82, 1.0]}, "highest_power_factor_over_relaxation_time_1e10_W_per_m_K2_s": {"300 K": null, "600 K": null, "900 K": null}, "doping_at_that_power_factor_per_cm3": {"300 K": null, "600 K": null, "900 K": null}, "seebeck_coefficient_at_that_power_factor_microvolt_per_K": {"300 K": null, "600 K": null, "900 K": null}, "with_a_coefficient_of_at_least_100_microvolt_per_K": {"highest_power_factor_over_relaxation_time_1e10_W_per_m_K2_s": {"300 K": null}, "doping_at_that_power_factor_per_cm3": {"300 K": null}, "seebeck_coefficient_at_that_power_factor_microvolt_per_K": {"300 K": null}}, "gap_of_these_bands_eV": 0.48}, "structure": {"cell": {"a": 10.032, "b": 4.246, "c": 10.874}, "sites": [["Ba", "4c", 0.247, 0.25, 0.3262], ["Zn", "4c", 0.048, 0.25, 0.6172], ["Zn", "4c", 0.099, 0.25, 0.0505], ["As", "4c", 0.3504, 0.25, 0.0399], ["As", "4c", 0.4788, 0.25, 0.6595]], "relaxed_in": "r²SCAN", "starting_structure": "a measured one from the Crystallography Open Database"}, "ground_state": {"method": "r²SCAN", "program": "dft", "energy_above_hull_meV_per_atom": 0, "magnetic_order": "none"}, "notes_on_the_results": {"notes": ["The undoped crystal's own electrons and holes change the coefficient by 10 μV/K or more up to 10¹⁸ per cm³ at 600 K and up to 10¹⁹ at 900 K, and the second set's often at heavier doping and lower temperature too. Those values, of which some even have their sign reversed, hang on the gap, and on giving electrons and holes the same relaxation time. r²SCAN usually makes a gap too narrow. HSE06 gives these bands a gap of 0.72 eV.", "The bands have a gap of 0.48 eV, against a gap of 0.54 eV without spin–orbit coupling.", "Within 0.3 eV of their top, the valence bands have maxima at Γ (one valley) and at Γ (one valley, 0.16 eV lower).", "The sums count the calculated bands' states within 1.2 eV of the band edges, with BoltzTraP2's limit on the Fermi function's argument (fd._FD_XMAX) set to 60. For the second set, our script finds the mean squared velocity at each energy in bins of 0.005 meV, on up to eight randomly shifted k-meshes.", "BoltzTraP2 interpolated the bands from 548 k-points that symmetry leaves distinct, and misses further points near the edges by about 1 meV. The crystal's lattice planes lie up to 10.9 Å apart, so each k-point near a band edge was put on a line of 16 across the zone, at right angles to those planes. As a check, the sums were repeated with lines of half as many, and with a Fourier series that is smoother from one line to the next, each time with other random shifts. That changes the given tables of Seebeck coefficients and conductivities by 5% or less, with a coefficient's size taken as at least 86 μV/K and at most 500. Any that it changes by over 5%, or doesn't give, is null, as is an axis's coefficient wherever its conductivity is. So is any mass or power factor that rests on one, or itself changes by over 10%, or whose best doping isn't settled.", "The remaining notes are on the crystal's structure and ground state.", "Learned potentials relaxed some other structures of this formula and put them higher, and DFT didn't calculate them, so one may still be lower.", "At its size, the gap in r²SCAN is typically 20 to 40% too narrow, by our tests, and can be under half the real one."]}, "run_times": {"this_property": ["r²SCAN+SOC single point with band energies, 4 runs (20 atoms, 40 k-points): from 40 s (bands at 24 k-points) to 86 s (bands at 71 k-points) on 16 vCPUs (AMD EPYC), summing to 4.4 min.", "r²SCAN+SOC single point with band energies, 3 runs (20 atoms, 40 k-points, bands at 118 k-points): 2.6 to 5.3 min each on 16 vCPUs (Intel Xeon), summing to 12 min.", "BoltzTraP2, band interpolation and Boltzmann transport, 3 runs (20 atoms, 15 bands): from 13 s to 16 s (both of those: 548 irreducible k-points) on 4 vCPUs (AMD EPYC), summing to 43 s.", "BoltzTraP2, band interpolation and search for valleys (20 atoms, 15 bands, 200 irreducible k-points): 5 s on 4 vCPUs (AMD EPYC).", "Together these used 4.5 vCPU-hours."]}}